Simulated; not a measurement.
{"formula": "ErCuS2", "space_group": "Pnma", "property": "point defect", "of": {"defect": "Er vacancy"}, "method": {"name": "HSE06 supercell at one k-point, with the atoms held where r²SCAN left them after a search in PBEsol, and corrected for its size", "program": "VASP 6.6.1, with our DFT code for the band gap and the permittivities, and pydefect 0.10.1 for the correction"}, "notes": ["Charges from +3 to −3 were calculated, in a supercell of 64 atoms whose images lie 10.0 Å apart. There, at one mean-value k-point, away from Γ, VASP relaxed 38 defect structures with PBEsol, and then, with r²SCAN, the best at each charge that the defect held. A relaxation stops, often at its first step in the second functional, once it is predicted to gain under 4 meV more in the first or 8 meV in the second, and that gain is counted. One that runs out of steps may have up to 50 meV left. The size correction (after Kumagai and Oba) uses a static permittivity of 13.3 to 16.1 by axis.", "At a charge of −1 or above, the vacancy's holes can bond the anions around it in many ways. So further starting structures brought those anions together, or moved one towards the empty site. The most promising new structures, if any, were also relaxed in r²SCAN, and count where it finds them clearly lower. A still lower one isn't ruled out.", "The remaining notes are on the crystal's structure and ground state.", "Er is calculated as trivalent, with its 4f electrons held in the core, so their moment and levels are left out. Its PAW file is pslibrary's, regenerated with an added f projector that was set by agreement with VASP.", "r²SCAN puts Cu's and Ag's filled d levels too high, so such a compound's gap is typically 0.6 to 1.1 eV too narrow, and can close."], "caution": "Some of these results are doubtful; see the notes after them.", "structure": {"cell": {"a": 13.278, "b": 3.911, "c": 6.214}, "sites": [["Er", "4c", 0.1341, 0.25, 0.0003], ["Cu", "4c", 0.4556, 0.25, 0.1215], ["S", "4c", 0.2956, 0.25, 0.2595], ["S", "4c", 0.4603, 0.25, 0.744]], "relaxed_in": "r²SCAN", "starting_structure": "a measured one from the Crystallography Open Database"}, "values": {"host_band_gap_eV": 2.66, "stable_charges": null, "transition_levels": [{"charges": "+1/-1", "above_valence_band_eV": null, "below_conduction_band_eV": null}, {"charges": "-1/-3", "above_valence_band_eV": null, "below_conduction_band_eV": null}]}, "ground_state": {"method": "r²SCAN", "program": "our DFT code", "energy_above_hull_meV_per_atom": 0, "magnetic_order_without_4f_moments": "none"}, "notes_on_the_results": {"notes": ["VASP then ran HSE06 on five of the defect's structures and on the perfect cell, with the atoms held. Those are the states that were stable in r²SCAN or might become so, and the hybrid hasn't tested any other charge. The valence-band top is the perfect cell's highest level, moved by r²SCAN's step from its k-point to the true top, and the gap of 2.7 eV is HSE06's by our DFT code. The 4f electrons of Er are held in the core, so any band edge, level or trapping that they would bring is left out.", "As the Fermi level rises through the gap, the defect's charge seems to go from +1 to −1, then −3. (+1/−1) isn't settled, and came out 0.52 eV above the valence-band top and 2.13 eV below the conduction-band bottom. It takes more than one electron at once, but there the charge 0 lies 0.05 eV higher, so near that a negative U isn't shown. (−1/−3) isn't settled: at a charge of −2, the search for a trapped hole found only one that has at most a quarter of its orbital on any one atom, and whose depth this method can't give. Such a carrier can still be a small polaron that one atom shares with its neighbours. By r²SCAN or r²SCAN+rVV10, with the self-interaction taken out, most that we examined had over two thirds of their orbital on seven atoms. Whatever that state's energy, the charges −1 and −3 cross 0.79 eV above the valence-band top and 1.87 eV below the conduction-band bottom. The charge of −1 may not be stable at all, since the state at a charge of −2 may lie lower.", "Counting from the valence-band top, the study from r²SCAN's energies, in the same gap, has (+1/0) at 0.24 eV; (0/−3) unsettled at 0.80 eV. Not all of that study's levels are settled.", "At a charge of −3, its 6 nearest S (at first 2.63 to 2.77 Å away) move about 0.05 Å outwards. At a charge of −1, one Cu atom nearby moves 2.5 Å towards the site, and then has 3 S at 2.20 to 2.31 Å and 1 Cu at 2.60 Å, and two S have formed a bond of 2.19 Å. At a charge of +1, one Cu atom nearby moves 3.1 Å, into the empty site, and then has 4 S at 2.21 to 2.52 Å and 1 Cu at 2.59 Å, and 3 atoms have between them formed 2 S–S bonds of 2.10 to 2.14 Å.", "At a charge of −1, HSE06 leaves a force of 0.7 eV/Å, net of any in the perfect cell, on an atom, so that state might gain up to some tenths of an eV by relaxing.", "At a charge of +1 it has in effect become Cu on Er's site beside a vacancy of Cu. No barrier to that change was calculated, so a plain vacancy may persist, with other levels. Only the nearest neighbours are listed, so longer bonds may be left out.", "HSE06 often makes so wide a gap too narrow, by a few tenths of an eV or, in the widest, by over 2 eV, so levels may lie further from one edge or both than is given, and one just inside the true gap may be missed."], "on_the_method": {"known_error": "This sort of defect wasn't checked systematically, but donors' levels deeper than 0.1 eV were 0.3 eV from measured ones on average, and anion vacancies' 0.5 eV."}}, "run_times": {"this_property": ["Our DFT code, r²SCAN single point (16 atoms, 30 k-points): 10 s on 4 vCPUs (AMD EPYC).", "Our DFT code, HSE06 single point with band energies (16 atoms, 30 k-points, bands at 4 k-points): 2.3 min on 16 vCPUs (AMD EPYC).", "Our DFT code, r²SCAN single point with band energies (16 atoms, 64 k-points, bands at 4 k-points): 19 s on 4 vCPUs (AMD EPYC).", "Our DFT code, r²SCAN DFPT Γ-point phonons, permittivity and Born charges with their ground state (16 atoms, 48 k-points, 384-point k-mesh for the field's response in a reduced basis): 8.5 min on 16 vCPUs (AMD EPYC).", "pydefect, finite-size charge corrections, 55 runs: 2 to 4 s each on 4 vCPUs, summing to 2.2 min.", "Its runs, timed or not, include those on the perfect crystal, and the semilocal search for the defect's structures."]}}